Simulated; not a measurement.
{"formula": "Fe3Co5", "space_group": "Im-3m", "property": "relaxed structure and formation energy", "method": {"name": "r²SCAN", "program": "dft", "known_error": "On magnetic metals in our tests, it missed measured formation enthalpies by 0.08 eV per atom and volumes by 2% on average. Its competing phases and elements may have used any of our builds. Put on one zero, their energies agreed within 0.13 meV per atom in nine of ten, but about one magnetic run in fifty ended in another state."}, "notes": ["A learned potential took the relaxation's first steps, and DFT finished it. No distortion of lower symmetry was looked for, except any that an order of spins or orbitals brings, so the crystal may be unstable against one.", "The hull is built from a list of measured and predicted phases of these elements, in the same method. Most of those were relaxed by a learned potential and then loosely by DFT, which in a few left the potential's cell as it was.", "In our tests the cohesive energies of 22 transition metals missed by 0.4 eV per atom on average, and a compound carries its elements' errors in proportion.", "The states at the Fermi level are averaged over about 0.1 eV.", "A label such as Co1 counts that element's sites, in the structure's order.", "The formation energy is relative to ferromagnetic bcc Fe and ferromagnetic fcc Co (lower in r²SCAN than its usual form).", "r²SCAN puts the magnetic metals Cr, Fe and Co too low in energy beside many of their compounds, so one that has been made can seem unstable, most of all where that element is among its competing phases. In our tests, the formation energies of CoSb, Co₂P, Zr₂Co, HfCo₂, FeGe, FeSi and Cr₃Si lay about 0.1 to 0.2 eV per atom above measured ones, but those of Pt's alloys with Cr or Fe (CrPt₃, FePt, FePt₃ and Fe₃Pt) lay about as far below.", "r²SCAN can give a metal moments that are too large, or that the real one lacks, and can choose the wrong order."], "caution": "Some of these results are doubtful; see the notes after them.", "structure": {"cell": {"a": 5.654}, "sites": [["Fe", "6b", 0, 0.5, 0.5], ["Co", "2a", 0, 0, 0], ["Co", "8c", 0.25, 0.25, 0.25]], "relaxed_in": "r²SCAN", "before_relaxation": {"source": "a calculated one from the Alexandria database", "space_group": "Im-3m", "cell": {"a": 5.678}, "sites": [["Fe", "6b", 0, 0.5, 0.5], ["Co", "2a", 0, 0, 0], ["Co", "8c", 0.25, 0.25, 0.25]]}}, "values": {"formation_energy_eV_per_atom": -0.153, "energy_above_hull_meV_per_atom": 12, "cohesive_energy_eV_per_atom": 4.86, "band_gap_eV": 0.0, "states_at_fermi_level_per_eV_per_atom": 0.58, "unenhanced_sommerfeld_coefficient_mJ_per_K2_per_mol_of_atoms": 1.37, "density_g_per_cm3": 8.49, "volume_Å3_per_atom": 11.3, "magnetic_order": "ferromagnetic", "kind_of_order_is_decided_in_this_method": true, "net_moment_μB_per_formula_unit": 18.24, "dimensions_of_bonding": 3, "is_polar": false, "nearest_neighbours_Å": {"Co–Co": 2.45, "Fe–Co": 2.45}, "neighbours": {"Fe": "10 Co (8 at 2.45 and 2 at 2.83 Å) and 4 Fe at 2.83 Å", "Co1": "8 Co at 2.45 Å and 6 Fe at 2.83 Å", "Co2": "6 Fe at 2.45 Å and 8 Co (2 at 2.45 and 6 at 2.83 Å)"}, "lowest_mixture_of_other_formulas": [{"formula": "Fe3Co4", "space_group": "I4/mmm", "share_of_atoms": 0.875, "formation_energy_eV_per_atom": -0.189, "structure_is_from": "Alexandria"}, {"formula": "Co", "share_of_atoms": 0.125}], "energy_above_that_mixture_meV_per_atom": 12}, "notes_on_the_results": {"notes": ["Another structure of this formula, one from Alexandria in space group Cmmm, lies 3 meV per atom above the crystal, which counts as a tie, and has nearly the same volume."]}, "run_times": {"relaxation_and_ground_state": ["The learned potential PET-OMat, first guess at the structure, which DFT may not use (8 atoms): 11 s on 4 vCPUs (AMD EPYC).", "r²SCAN single point, 14 runs: from 5 s (8 atoms, 8×8×8 k-mesh, light settings) to 28 s (16 atoms, 256 k-points, spin-polarised, light settings) on 4 vCPUs (AMD EPYC), summing to 3.3 min.", "r²SCAN single point, 2 runs (16 atoms, spin-polarised): 12 s (256 k-points, light settings) and 38 s (500 k-points) on 16 vCPUs (AMD EPYC).", "r²SCAN relaxation (8 atoms, 8×8×8 k-mesh, spin-polarised, 4 steps): 13 s on 4 vCPUs (AMD EPYC).", "r²SCAN relaxation (16 atoms, 240 k-points, spin-polarised, 7 steps): 34 s on 16 vCPUs (AMD EPYC).", "r²SCAN single point with band energies (8 atoms, 10×10×10 k-mesh, bands at 107 k-points, spin-polarised): 11 s on 16 vCPUs (AMD EPYC).", "Together these used 40 vCPU-minutes."]}}